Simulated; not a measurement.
{"formula": "K2Zr(NH2)6", "space_group": "R-3c", "property": "refractive index and optical absorption", "method": {"name": "r²SCAN by independent particles, moved to HSE06's gap, without excitons, local fields, phonons or spin–orbit coupling", "program": "dft", "known_error": "In our tests on 54 crystals with direct gaps over 1.2 eV, it missed the refractive index measured below the gap by 3% on average, while Abbe numbers were about a quarter too high, and absorption near the edge was often only half the measured."}, "notes": ["The remaining notes are on the crystal's structure and ground state.", "The gap in r²SCAN is typically 20 to 30% too narrow, by our tests."], "structure": {"cell": {"a": 6.521, "c": 32.473}, "sites": [["K", "12c", 0, 0, 0.1312], ["Zr", "6a", 0, 0, 0.25], ["N", "36f", 0.0198, 0.4677, 0.377], ["H", "36f", 0.0155, 0.2142, 0.0504], ["H", "36f", 0.0214, 0.4538, 0.6461]], "relaxed_in": "r²SCAN", "starting_structure": "a calculated one from the Materials Project"}, "values": {"refractive_index_at_long_wavelengths": 1.76, "electronic_permittivity": 3.09, "refractive_index_at_589_nm": 1.8, "refractive_index_at_589_nm_by_polarisation": {"across c": 1.78, "along c": 1.82}, "birefringence_at_long_wavelengths": 0.03, "birefringence_at_589_nm": 0.039, "abbe_number": 29, "onset_of_direct_absorption_at_1_per_μm_eV": 4.82, "onset_above_band_gap_eV": 0.18, "onset_of_direct_absorption_at_10_per_μm_eV": 5.08, "direct_absorption_at_589_nm_per_μm": 0, "efficiency_of_an_ideal_solar_cell_0.5_μm_thick_by_direct_absorption_percent": 0.0}, "ground_state": {"method": "r²SCAN", "program": "dft", "energy_above_hull_meV_per_atom": 0, "magnetic_order": "none"}, "notes_on_the_results": {"notes": ["Every transition is moved up by 0.88 eV, which makes the least direct gap 4.63 eV, as in HSE06. That is also its band gap.", "The transition across r²SCAN's least direct gap, at Γ, is weak: its Kane energy 2|p|²/m is 0.07 eV, as a mean over polarisations (0.00 across c and 0.20 along c). The first transition at that point whose mean Kane energy is 1 eV or more lies 0.17 eV higher.", "Some polarisation reaches 1 per μm at 4.79 eV, and at 4.92 eV all of them do, a spread of 0.13 eV. By axis, it is first reached at 4.92 eV across c and 4.79 eV along c.", "Up to 12 eV, the mean ε₂, smoothed, has 6 peaks, of which the lowest in energy and the most prominent are 3.0 at 5.9 eV, 2.6 at 6.4 eV, 2.7 at 9.2 eV and 2.4 at 11.5 eV.", "The onsets share the error of HSE06's gap. In our tests on crystals other than halides to which it gave 4 to 6 eV, HSE06 missed 14 measured band gaps by 0.4 eV on average, nearly always too narrow, and 28 edges of absorption by as much, either way."]}, "run_times": {"this_property": ["HSE06 single point with band energies (42 atoms, 16 k-points, bands at 2 k-points): 17 s on 16 vCPUs (AMD EPYC).", "r²SCAN single point with independent-particle optics, 2 runs (42 atoms, 49 k-points): 23 s (1 k-point for the optics, 73 empty bands) and 6.4 min (109 empty bands) on 4 vCPUs (AMD EPYC).", "Together these used 32 vCPU-minutes."]}}